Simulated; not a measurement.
{"formula": "KCaPuCl6", "space_group": "P-31c", "property": "relaxed structure and formation energy", "method": {"name": "r²SCAN+U (U = 1 eV on Pu)", "program": "dft", "known_error": "On 18 oxides and halides of Np and Pu in our tests, each left out of the fit of its elements' energies, it missed measured formation enthalpies by 0.04 eV per atom on average, but, partly against estimated enthalpies, it put some halides 0.05 to 0.27 too low."}, "notes": ["A learned potential took the relaxation's first steps, and DFT finished it. No distortion of lower symmetry was looked for, except any that an order of spins or orbitals brings, so the crystal may be unstable against one.", "The values with spin–orbit coupling rest on a further run, with no atom moved and the spins started along c. All the others leave it out.", "The hull is built from a list of measured and predicted phases of these elements, in the same method. Most of those were relaxed by a learned potential and then loosely by DFT, which in a few left the potential's cell as it was.", "The energies of the metals with a U, and of O₂, F₂ and Cl₂, each have a shift that is fitted to measured formation enthalpies.", "The density takes Pu's mass number as 244.", "The formation energy is relative to bcc K, fcc Ca, Pu's fitted energy and Cl₂'s fitted energy.", "Our list of phases has no other structure of this formula, so none was compared.", "The moments on plutonium are the spins alone, without the orbital moment, which opposes the spin and is usually as large or larger. The real moments on plutonium, and their order, may be quite different, or they may vanish. With five 5f electrons plutonium's real moment is about 1 μB at most, and with six it is zero, so a larger spin here doesn't mean a larger real moment.", "Plutonium has no stable isotope, so this crystal is radioactive.", "The formation energy isn't corrected for spin–orbit coupling.", "In our tests on NpO₂ and PuO₂, the gap in r²SCAN+U was 0.9 to 1.4 eV too narrow (against the measured gaps in McCleskey et al., J. Appl. Phys. 113, 013515, 2013).", "With spin–orbit coupling a gap in r²SCAN+U is usually too narrow, so it needn't be nearer the real one than the gap without.", "r²SCAN+U can choose the wrong magnetic order, or give one to a crystal that really has none."], "caution": "Some of these results are doubtful; see the notes after them.", "values": {"formation_energy_eV_per_atom": -2.502, "energy_above_hull_meV_per_atom": 21, "band_gap_eV": 2.03, "gap_is_direct": true, "least_direct_gap_eV": 2.03, "density_g_per_cm3": 3.03, "volume_Å3_per_atom": 32.6, "magnetic_order": "ferromagnetic", "kind_of_order_is_decided_in_this_method": false, "net_moment_μB_per_formula_unit": 5.0, "band_gap_with_spin_orbit_eV": 1.89, "dimensions_of_bonding": 3, "is_polar": false, "nearest_neighbours_Å": {"Ca–Cl": 2.74, "Pu–Cl": 2.74, "K–Cl": 3.17}, "neighbours": {"K": "6 Cl at 3.17 Å [KCl₆ octahedron]", "Ca": "6 Cl at 2.74 Å [CaCl₆ octahedron, angles 82 to 93°]", "Pu": "6 Cl at 2.74 Å [PuCl₆ octahedron, angles 82 to 93°]", "Cl": "1 Ca at 2.74 Å, 1 Pu at 2.74 Å and 1 K at 3.17 Å"}, "lowest_mixture_of_other_formulas": [{"formula": "K2PuCl5", "space_group": "Pnma", "share_of_atoms": 0.444, "formation_energy_eV_per_atom": -2.403, "structure_is_from": "the Materials Project"}, {"formula": "CaCl2", "space_group": "Pbcn", "share_of_atoms": 0.333, "formation_energy_eV_per_atom": -2.724, "structure_is_from": "the Materials Project"}, {"formula": "PuCl3", "space_group": "P6_3/m", "share_of_atoms": 0.222, "formation_energy_eV_per_atom": -2.461, "structure_is_from": "the Materials Project"}], "energy_above_that_mixture_meV_per_atom": 21}, "structure": {"cell": {"a": 7.181, "c": 13.139}, "sites": [["K", "2b", 0, 0, 0], ["Ca", "2c", "1/3", "2/3", 0.25], ["Pu", "2d", "2/3", "1/3", 0.25], ["Cl", "12i", 0, 0.3643, 0.6356]], "relaxed_in": "r²SCAN+U (U = 1 eV on Pu)", "before_relaxation": {"source": "a calculated one from the Alexandria database", "space_group": "P-31c", "cell": {"a": 7.225, "c": 13.457}, "sites": [["K", "2b", 0, 0, 0], ["Ca", "2c", "1/3", "2/3", 0.25], ["Pu", "2d", "2/3", "1/3", 0.25], ["Cl", "12i", 0.0025, 0.3666, 0.6386]]}}, "notes_on_the_results": {"notes": ["Through its 6 Cl, Ca shares edges with 3 Pu. Through its 6 Cl, Pu shares edges with 3 Ca. That count leaves out K.", "The magnetic order is undecided, since the lowest states are too close to rank with confidence. The spins lie 7.2 Å or more apart and hardly couple, so they would be paramagnetic at all but the lowest temperatures.", "An order of the f orbitals strains the crystal by up to 0.3% and shifts atoms by up to 0.02 Å, which is averaged out in the structure that is given.", "Occupations of the f shells' natural orbitals, out of 1 for each spin, with U = 1 eV on Pu: Pu, majority 1.00, 0.99 × 4, 0.07, 0.06 and minority 0.04 × 2, 0.03, 0.02, 0.01 × 2, 0.00. These 5f orbitals are found without spin–orbit coupling, which would mix them, so the real states are combinations of them.", "The electrons with a U may settle in several states, and this is the lowest that a search found in this cell. The orbitals with a U have less symmetry than the starting structure, and the atoms were free to follow.", "The band gap is direct, at M. Both edges of the gap belong to the majority spin. The valence bands are as high at L, to within 0.01 eV."]}, "run_times": {"relaxation_and_ground_state": ["The learned potential PET-OMat, first guess at the structure, which DFT may not use (18 atoms): 17 s on 4 vCPUs (Intel Xeon).", "r²SCAN+U single point, 10 runs (18 atoms, spin-polarised): from 42 s (8 k-points, light settings) to 12 min (32 k-points) on 4 vCPUs (Intel Xeon), summing to 37 min.", "r²SCAN+U single point, 11 runs (spin-polarised): from 26 s (36 atoms, 8 k-points, light settings) to 3.1 min (18 atoms, 32 k-points) on 16 vCPUs (Intel Xeon), summing to 11 min.", "r²SCAN+U search for the lowest filling of the orbitals, 3 runs (18 atoms, spin-polarised, light settings): from 37 s (4 k-points) to 13 min (2×2×2 k-mesh) on 4 vCPUs (Intel Xeon), summing to 21 min.", "r²SCAN+U single point, with its SCF unconverged, 2 runs (18 atoms, 32 k-points, spin-polarised): 16 min each on 4 vCPUs (Intel Xeon).", "r²SCAN+U relaxation, 5 runs (18 atoms, spin-polarised): from 2.5 min (16 k-points, 6 steps) to 13 min (16 k-points, 13 steps) on 16 vCPUs (Intel Xeon), summing to 30 min.", "r²SCAN+U single point with band energies, 3 runs (18 atoms, spin-polarised): from 60 s (12 k-points, bands at 14 k-points) to 1.9 min (60 k-points, bands at 57 k-points) on 16 vCPUs (Intel Xeon), summing to 4.1 min.", "r²SCAN+U+SOC single point with band energies, 2 runs (18 atoms, 12 k-points): 5.4 min (bands at 14 k-points) and 44 min (with a search for the band edges over many further k-points) on 16 vCPUs (Intel Xeon).", "Together these used 31 vCPU-hours."]}}